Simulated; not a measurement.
{"formula": "DyLuCu2O2Se2", "space_group": "P4mm", "property": "refractive index and optical absorption", "method": {"name": "r²SCAN by independent particles, moved to HSE06's gap, without excitons, local fields, phonons or spin–orbit coupling", "program": "our DFT code", "known_error": "We have no test with 4f electrons held in the core, and in our tests on 54 other crystals with direct gaps over 1.2 eV, it missed the refractive index measured below the gap by 3% on average."}, "notes": ["The 4f electrons of Dy are held in the core, so every transition from or to them is missing, and the real crystal can absorb light below these onsets.", "r²SCAN puts lutetium's filled 4f level too high, so it may form the valence top here or mix into it, where a real crystal's doesn't.", "The onsets share the error of HSE06's gap. In our tests on 80 compounds of Cu or Ag, HSE06 missed the measured gap by 0.35 eV on average, and was usually too narrow.", "The remaining notes are on the crystal's structure and ground state.", "Dy is calculated as trivalent, with its 4f electrons held in the core, so their moment and levels are left out. Its PAW file is pslibrary's, regenerated with an added f projector that was set by agreement with VASP.", "r²SCAN puts Cu's and Ag's filled d levels too high, so such a compound's gap is typically 0.6 to 1.1 eV too narrow, and can close."], "values": {"refractive_index_at_long_wavelengths": 2.61, "electronic_permittivity": 6.81, "refractive_index_at_589_nm": 2.8, "refractive_index_at_589_nm_by_polarisation": {"across c": 2.85, "along c": 2.7}, "birefringence_at_long_wavelengths": 0.081, "birefringence_at_589_nm": 0.152, "abbe_number": null, "onset_of_direct_absorption_at_1_per_μm_eV": 2.33, "onset_above_band_gap_eV": 0.05, "onset_of_direct_absorption_at_10_per_μm_eV": 3.51, "direct_absorption_at_589_nm_per_μm": 0, "efficiency_of_an_ideal_solar_cell_0.5_μm_thick_by_direct_absorption_percent": 14.9}, "structure": {"cell": {"a": 3.831, "c": 8.732}, "sites": [["Dy", "1a", 0, 0, 0], ["Lu", "1b", 0.5, 0.5, 0.2531], ["Cu", "2c", 0.5, 0, 0.6273], ["O", "2c", 0.5, 0, 0.131], ["Se", "1a", 0, 0, 0.4437], ["Se", "1b", 0.5, 0.5, 0.8124]], "relaxed_in": "r²SCAN", "starting_structure": "a calculated one from the Open Quantum Materials Database"}, "ground_state": {"method": "r²SCAN", "program": "our DFT code", "energy_above_hull_meV_per_atom": 25, "magnetic_order_without_4f_moments": "none"}, "notes_on_the_results": {"notes": ["Every transition is moved up by 0.67 eV, which makes the least direct gap 2.28 eV, as in HSE06. That is also its band gap.", "The transition across r²SCAN's least direct gap, at Γ, is allowed: its Kane energy 2|p|²/m is 2.77 eV, as a mean over polarisations (4.2 across c and 0.00 along c). That is summed over the 2 transitions within about 0.03 eV of the lowest.", "Some polarisation reaches 1 per μm at 2.31 eV, and at 3.09 eV all of them do, a spread of 0.78 eV. By axis, it is first reached at 2.31 eV across c and 3.09 eV along c.", "Up to 9 eV, the mean ε₂, smoothed by 0.1 eV, has peaks of 9.1 at 5.0 eV, 7.6 at 5.7 eV and 12 at 7.0 eV.", "The mean index rises by 0.1720 from 656 to 486 nm, for an Abbe number of 10.5, which doesn't count, since the crystal absorbs at or near those wavelengths.", "Sunlight (AM1.5G) offers 9.2 mA/cm² above the band gap of 2.28 eV, of which a film 500 nm thick on a mirror, with no reflection at its front, absorbs 8.2. With only the radiative loss of a perfect absorber with that gap, a film's efficiency would be 14.9%."]}, "run_times": {"this_property": ["Our DFT code, HSE06 single point with band energies (8 atoms, 72 k-points, bands at 2 k-points): 46 s on 16 vCPUs (Intel Xeon).", "Our DFT code, r²SCAN single point with independent-particle optics (8 atoms, 128 k-points, 96 bands, k·p interpolation between the k-points): 49 s on 4 vCPUs (Intel Xeon).", "Our DFT code, r²SCAN single point with independent-particle optics (8 atoms, 128 k-points, 1 k-point for the optics, 23 empty bands): 20 s on 4 vCPUs (Intel Xeon).", "Together these used 17 vCPU-minutes."]}}